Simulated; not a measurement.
{"formula": "CsW3Br3Cl4", "space_group": "P-31c", "property": "lattice thermal conductivity", "of": {"temperature_K": 600}, "method": {"name": "the phonons' Boltzmann equation with three-phonon, four-phonon and isotope scattering, and wave-like tunnelling between branches, on forces from r²SCAN+U+rVV10", "program": "The DFT code, phono3py 4.13 and FourPhonon 1.3, with our own scripts for the force constants", "known_error": "In our tests near 300 K, some in PBEsol, crystals that were too anharmonic for this method or had imaginary modes came out at 0.3 to 4 times the measured value."}, "notes": ["An element's sites are numbered in the order in which the structure lists them.", "Wavevectors q are in the reciprocal axes of the conventional cell.", "The values leave out spin–orbit coupling.", "The remaining notes are on the crystal's structure and ground state.", "A U works against bonds between atoms of Mo or W, and favours moments in their place. There are such bonds in this crystal, whose energy above the hull may therefore be much too high, unless the competing phases have them too.", "In our tests on five chlorides and bromides, the gap in r²SCAN with a U was up to 1.5 eV too narrow.", "With spin–orbit coupling a gap in r²SCAN+U+rVV10 is usually too narrow, so it needn't be nearer the real one than the gap without."], "caution": "Some of these results are doubtful; see the notes after them.", "values": {"conductivity_W_per_m_K": null}, "structure": {"cell": {"a": 10.037, "c": 14.723}, "sites": [["Cs", "2b", 0, 0, 0], ["Cs", "2c", "1/3", "2/3", 0.25], ["W", "12i", 0.1824, 0.517, 0.6778], ["Br", "12i", 0.0426, 0.3522, 0.0836], ["Cl", "4f", "1/3", "2/3", 0.5421], ["Cl", "12i", 0.0454, 0.3734, 0.8212]], "relaxed_in": "r²SCAN+U+rVV10 (U = 3 eV on W)", "starting_structure": "a measured one from the Crystallography Open Database"}, "ground_state": {"method": "r²SCAN+U+rVV10", "program": "dft", "energy_above_hull_meV_per_atom": 239, "magnetic_order": "none"}, "notes_on_the_results": {"notes": ["The conductivity isn't settled, since at 600 K the calculated widths of its phonons are on average 10.0% of their frequencies, and we trust this perturbation theory only up to 8%. Without four-phonon scattering, whose calculated rates are unsure once they are so high, the mean width would be 5.5%. The fitted force constants give no imaginary phonon.", "The solution itself came to 0.22 W/(m K), as a mean over directions. That and the figures below may be far off, and count as no values. In our tests, crystals that were too anharmonic mostly came out at 0.4 to 0.9 times their measured conductivities, but CuI at 4 times. The force constants were fitted to the forces in 32 randomly displaced supercells, with Born charges found by perturbation theory with r²SCAN+U.", "By direction, the solution came to 0.22 W/(m K) in the plane of a and b, and 0.20 along c.", "The heat capacity is 1.40 MJ/(m³ K). In displacements as large as classical thermal motion's, the cubic forces are 21% of the harmonic ones. The strongest bonds set that figure, which says little of a loosely held atom. Over all the modes, most of which carry little heat, the phonons' widths are on average 10.0% of their frequencies, and would be 5.5% without four-phonon scattering. Four-phonon collisions make 25% of the scattering of those that carry the heat.", "Half of the heat is carried by phonons below 15 cm⁻¹, and nine tenths below 33, in a spectrum that reaches 327 and whose widest gap runs from 223 to 260. Half is carried by free paths of over 6.4 nm, in modes that hold 0.47% of the heat capacity. Half is carried by phonons that are faster than 1.3 km/s, and half by those that live longer than 4.7 ps. These medians follow whichever modes still carry the heat, so more scattering can raise them.", "By frequency, in steps of 10 cm⁻¹ from zero, the shares of the heat are 17, 58, 14, 4, 1 and 2%, with 5% above 60. By branch, counted from the lowest at each wavevector, the first 6 carry 20, 27, 11, 9, 10 and 3%, and the other 126 together 21%.", "These are the 8 modes with the largest shares of the heat on this mesh of 125 wavevectors, each with its number of equivalent wavevectors, its frequency, speed and lifetime, and their joint share: branch 2 at q = (1/5, 0, 1/5), ×12, 10 cm⁻¹, 1.6 km/s, 9.0 ps, 13.9%; branch 5 at q = (1/5, 0, 1/5), ×12, 19 cm⁻¹, 1.9 km/s, 3.5 ps, 7.4%; branch 1 at q = (1/5, 0, 1/5), ×12, 9 cm⁻¹, 1.3 km/s, 6.9 ps, 7.1%; branch 4 at q = (1/5, 0, 0), ×6, 16 cm⁻¹, 1.8 km/s, 4.7 ps, 5.8%; branch 2 at q = (1/5, 0, 0), ×6, 12 cm⁻¹, 1.4 km/s, 7.7 ps, 5.7%; branch 3 at q = (1/5, 0, 2/5), ×12, 14 cm⁻¹, 1.4 km/s, 4.8 ps, 4.3%; branch 7 at q = (1/5, 0, 2/5), ×12, 23 cm⁻¹, 1.5 km/s, 3.0 ps, 3.1%; branch 3 at q = (0, 0, 1/5), ×2, 8 cm⁻¹, 1.8 km/s, 14 ps, 3.1%. The modes nearest Γ also stand for the longer waves that the mesh misses, so their shares, and those of the lowest frequencies, depend on the mesh. The four-phonon rates are sampled at random, so the lifetime and share of a mode that is scattered mostly that way can be far off.", "It would be 16% higher without four-phonon scattering, the same with one isotope of each element, and the same by relaxation times. Tunnelling between modes gives 61% of it, or 0.13 W/(m K), which is left out of the shares of the heat above. Our own correction for the longest sound waves, which phono3py's mesh samples poorly, gives 7% of the conductivity. In grains of 100 nm, whose walls scatter every phonon, it is 0.21 W/(m K), or 95% as much. That includes 0.13 W/(m K) of tunnelling, which was calculated again with the walls' scattering added to the modes' widths. Of the heat in those grains, tunnelling aside, half is carried below 16 cm⁻¹ and nine tenths below 34, and the lowest three branches carry 56%. With tunnelling, the conductivity within such a grain is 0.22 W/(m K) along a, 0.22 along b and 0.20 along c. Tunnelling isn't calculated again for the mean values without four-phonon scattering and with one isotope of each element, but is held at 0.13 W/(m K).", "By the fitted force constants, the lowest optical mode at Γ is 9 cm⁻¹, with 60% of its kinetic energy on Cs (60% on Cs1), 23% on Br and 10% on W; and the lowest mode of the waves that double the cell, at M, is 13 cm⁻¹, with 55% of its kinetic energy on W, 23% on Br and 15% on Cl (11% on Cl2). Under 40 cm⁻¹ the fit can be off by tens of cm⁻¹, and can hide a weak instability. A mode can be low because its atoms are heavy, so these shares needn't show which atom is held most loosely.", "At 600 K its phonons are strongly damped. Heat then also shifts their frequencies, which is left out, and can change the value by a third or more.", "In its harmonic spectrum, by frozen waves, a mode at Γ or on the zone's boundary is too soft, beside the calculation's noise, to be sure of its frequency or that it's real.", "The remaining notes are on the crystal's structure and ground state.", "The crystal's relaxation began in space group P31c with 44 atoms in the primitive cell, and ended within 0.03 Å of the higher symmetry of space group P-31c.", "The lowest calculated mixture of competing phases rests on the fitted energy of W, with which that metal's compounds are usually off by 0.1 eV for each of its atoms, and seldom by over 0.3. Alloys and other metal-rich compounds of W are left out in r²SCAN+U+rVV10, and one of them might lower the mixture.", "The ground state's band edges weren't searched for again with spin–orbit coupling, so its gap with that may be too wide."]}, "run_times": {"this_property": ["Drawing of randomly displaced supercells: 4 s on 4 vCPUs (Intel Xeon).", "r²SCAN+U+rVV10 single point, 34 runs: from 16 s (132 atoms, 1 k-point) to 3.0 min (220 atoms, 2 k-points) on 16 vCPUs, summing to 39 min.", "r²SCAN+U DFPT permittivity and Born charges with their ground state (44 atoms, 12 k-points, further k-points of its own for the field's response): 65 s on 16 vCPUs (AMD EPYC).", "phono3py and FourPhonon, phonon Boltzmann transport with three-phonon scattering and randomly sampled four-phonon processes, after a fit of force constants to given forces (44 atoms, 125 three-phonon q-points): 6.5 min on 16 vCPUs (AMD EPYC).", "Together these used 12 vCPU-hours."]}}